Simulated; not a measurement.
{"formula": "CaRhAs2", "space_group": "I4/mmm", "property": "orbital make-up of the electronic states", "method": {"name": "r²SCAN, with Löwdin's projections of the states", "program": "our DFT code", "known_error": "In our tests on 61 crystals, our DFT code and VASP agreed within 0.05 eV on a centre and 1 point on a share nine times in ten, but another choice of orbitals often changes a share by 10 to 60% of itself, and typically moves a centre by 0.1 eV, or by 0.3 for an early metal's d and 0.7 for a metal's p."}, "notes": ["Our DFT code projects the states on free atoms' orbitals, made orthogonal by Löwdin's method, and our own script averages over energy, so counts and shares are approximate.", "A shell's centre is the mean energy of the middle 80% of its filled states, over all its element's atoms, and its marks are the means around their 10% and 90% points. Its count includes its share of the bonds, so a formally empty shell has one too.", "Energies are from the Fermi level, and states are counted down to −12 eV, or −17 for As 4s and As 4p. A shell may have gaps between its marks, so its centre is a mean and needn't be a level. Weight in a distant band can pull a mark far out, and the centre too.", "Densities of states are of both spins, and are converged to about 5%, except beside narrow peaks and in dips. Those at the Fermi level are averaged over about 0.1 eV, so beside a steep edge they take in its tail.", "The rest of the states lies in shells that aren't named, such as most elements' outer s, or in no orbital, as between the atoms. Most metals' empty p shells aren't projected on, so their neighbours' counts and shares take in part of that weight.", "The empty d shell of Ca is projected on for the shares, and not for the counts.", "The d shell of Ca is wide enough to take in part of the neighbours' states, so its weight at the Fermi level can be too high."], "values": {"filled_shells": {"Rh 4d": {"electrons_per_atom": 8.2, "centre_eV": -3.47, "lower_mark_eV": -5.6, "upper_mark_eV": -1.7}, "As 4s": {"electrons_per_atom": 1.7, "centre_eV": -11.24, "lower_mark_eV": -12.7, "upper_mark_eV": -5.8}, "As 4p": {"electrons_per_atom": 3.8, "centre_eV": -3.42, "lower_mark_eV": -6.1, "upper_mark_eV": -0.9}}, "states_at_the_fermi_level_per_eV_per_atom": 0.45, "mean_states_per_eV_per_atom_in_ranges_from_the_fermi_level": {"−1.5 to 0 eV": 0.38, "−0.3 to 0 eV": 0.39, "0 to 0.3 eV": 0.47, "0 to 1.5 eV": 0.54}, "shares_at_the_fermi_level_percent": {"As 4p": 41, "Rh 4d": 38, "Ca 3d": 14, "As 4s": 2, "the rest": 5}, "states_at_the_fermi_level_per_eV_per_atom_of_its_element": {"Ca 3d": 0.24, "Rh 4d": 0.68, "As 4s": 0.019, "As 4p": 0.37}}, "structure": {"cell": {"a": 4.008, "c": 19.992}, "sites": [["Ca", "4e", 0, 0, 0.1112], ["Rh", "4d", 0, 0.5, 0.25], ["As", "4c", 0, 0.5, 0], ["As", "4e", 0, 0, 0.3205]], "relaxed_in": "r²SCAN", "starting_structure": "a calculated one from the Alexandria database"}, "ground_state": {"method": "r²SCAN", "program": "our DFT code", "energy_above_hull_meV_per_atom": 70, "magnetic_order": "none"}, "notes_on_the_results": {"notes": ["Within 1.5 eV of the Fermi level the density of states, per eV and atom and averaged over about 0.1 eV, is highest (0.72) at +0.60 eV. It stays above half of that from −0.23 to +1.38 eV. Within 1.5 eV of the Fermi level it is lowest (0.26) at the upper end of that range.", "The remaining notes are on the crystal's structure and ground state.", "Another structure of this formula, one from Alexandria in space group Pnma, lies 17 meV per atom below the crystal."]}, "run_times": {"this_property": ["Our DFT code, r²SCAN single point with density of states, 2 runs (8 atoms, 9×9×9 k-mesh, 17×17×17 k-mesh for the density of states): 16 to 33 s each on 16 vCPUs.", "Of these, the runs added for the analysis of the shells (methods run: r²SCAN) used 4.3 vCPU-minutes.", "Of these, the runs added for the analysis of the Fermi level (methods run: r²SCAN) used 8.8 vCPU-minutes.", "A calculation may also rest on runs that weren't added for it."]}}